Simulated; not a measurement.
{"formula": "TaPd4Cu5", "space_group": "P-1", "property": "Bader charges", "method": {"name": "r²SCAN, with Bader's analysis of the density", "program": "our DFT code", "known_error": "In our tests on over 100 crystals, our DFT code's and VASP's mean charges of an element differed by 0.01 e in the median, and by about 0.3 e at most, in perchlorates, where our DFT code's match a calculation with all the electrons."}, "notes": ["Sites are numbered by element in the order of the structure's list, and are given only where an element's atoms differ by 0.05 e or more.", "A Bader charge is not an oxidation state: in a salt it's usually smaller, and in an alloy it also counts how the atoms share the space.", "Our own script averages the atoms' charges, and gives any maximum of the density on a bond between two like atoms of a non-metal or metalloid to those atoms.", "Electrons between the atoms, as in an electride, count as an atom's unless the density has a maximum there.", "The values leave out spin–orbit coupling."], "values": {"mean_charges_e": {"Ta": 1.48, "Pd": -0.46, "Cu": 0.07}, "charges_of_unlike_sites_e": {"Pd1": -0.42, "Pd2": -0.5, "Cu1": -0.06, "Cu2": 0.1, "Cu3": 0.11}, "mean_basin_volumes_Å3": {"Ta": 13.0, "Pd": 15.9, "Cu": 11.7}}, "structure": {"cell": {"a": 4.564, "b": 5.322, "c": 6.057, "alpha": 76.81, "beta": 74.37, "gamma": 75.58}, "sites": [["Ta", "1a", 0, 0, 0], ["Pd", "2i", 0.1877, 0.2987, 0.6095], ["Pd", "2i", 0.3842, 0.1038, 0.2056], ["Cu", "1c", 0, 0.5, 0], ["Cu", "2i", 0.2113, 0.7875, 0.5992], ["Cu", "2i", 0.412, 0.5949, 0.1915]], "relaxed_in": "r²SCAN", "starting_structure": "a calculated one from the Alexandria database"}, "ground_state": {"method": "r²SCAN", "program": "our DFT code", "energy_above_hull_meV_per_atom": 64, "magnetic_order": "none"}, "run_times": {"this_property": ["Our DFT code, r²SCAN single point with Bader charges (10 atoms, 672 k-points): 53 s on 16 vCPUs (Intel Xeon)."]}}